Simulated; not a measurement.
{"material": "amorphous SiO₂/largely crystalline HfO₂ with an oxide layer of 75% Mo and 25% Ta", "family": "dipole layers between amorphous silica and largely crystalline hafnia", "design": {"dopant": "Ta", "codopant": "Mo", "share": 75}, "added_cations_1e14_per_cm2": {"Mo": 5.44, "Ta": 1.81}, "method": "Learned potentials made this structure. NEP89 quenched the two films, and PET-MAD relaxed them, and then, with every mass set to 25 u, melted the middle of the stack at 5000 K, held it at 3200 K for 4.5 ps, cooled it to 1400 K in 9 ps and then to 100 K, and relaxed it. r²SCAN at 500 eV (PAW, Γ point, dipole correction) then relaxed it for up to 12 steps, towards 0.12 eV/Å. Atoms tagged 0 stayed where the potentials put them, and those tagged 2 moved as one body. The undoped stacks' and crystalline oxides' values were calculated beforehand in the DFT code, with the same PAW files. A threshold shift is the vacuum step of a blank, which is the same stack with a layer of HfO₂, less this stack's.", "check_against_measurements": "This method missed its check: for six elements, differences between mean shifts were 0.32 V off, where 0.25 was allowed and predicting no change gives 0.44. That supports a large change's direction, and not its size. The other quantities are unchecked. No measured shift was compared for Mo.", "limits": "There is no silicon channel, gate metal or fixed charge, and the layer was put at the interface by hand. The potentials have no explicit long-range electrostatics. PET-MAD's energies favour large dipoles more than r²SCAN's do, so it probably exaggerates differences between layers. The slab's free faces can set its gap. The melt's height is fixed by an assumed volume for each oxide, which the added thickness mostly repeats.", "note": "This is one small glass. Its step scatters from glass to glass by 0.6 to 1.2 V, depending on the layer, so only the mean of many is a prediction. A state's shares are as the DFT code divides it among the atoms, and another division would give other shares.", "zero_of_the_shifts": "The blank only adds HfO₂ to HfO₂, which should shift nothing, yet its vacuum step lies 0.26 ± 0.05 V from that of the stack with no layer, for an unknown cause. So the zero of these shifts is unsure by about that much, and those from the blank were mostly more negative than the measured ones.", "threshold_shift_of_all_cells_V": {"mean": -0.42, "standard_error": 0.08, "cells": 127, "mean_from_the_stack_with_no_layer": -0.156}, "r2SCAN": {"vacuum_step_hafnia_less_silica_eV": -0.687, "slab_gap_eV": 1.677, "highest_filled_state_shares": {"O": 0.96, "Si": 0.0, "Hf": 0.04, "Mo": 0.0, "Ta": 0.0}, "lowest_empty_state_shares": {"O": 0.35, "Si": 0.02, "Hf": 0.0, "Mo": 0.62, "Ta": 0.0}, "threshold_shift_V": -1.008, "largest_force_left_eV_per_angstrom": 0.09, "dopants": {"Mo": {"effective_coordination_number": 4.46, "oxygen_bond_angstrom": 1.825, "share_of_its_oxygens_on_Si": 0.11, "share_of_its_oxygens_on_Hf": 0.56}, "Ta": {"effective_coordination_number": 5.47, "oxygen_bond_angstrom": 1.951, "share_of_its_oxygens_on_Si": 0.0, "share_of_its_oxygens_on_Hf": 0.75}}, "Si_O_Si_bridges": 46, "oxygens_on_one_Si": 4, "O_O_bonds": 0}, "structure_from_the_learned_potentials": {"cell_angstrom": [10.5, 10.5, 31.0], "elements": "O O O O O Si Si O O O O O O O Si O O Si O O O Si Si Si Si O O Si O O O Si O Si O O O O O O O Si O O O Si O Si O O Si Si O O Si O Si O O Si Si O O O Si O Si O O Si O Si O O O O Hf Hf O Hf Hf O O O O O O O O Hf O O Hf Hf O Hf O Hf Hf O O O Hf O Hf Hf O Hf O Hf O O O O Hf O Hf Hf O Hf O Hf O Hf O O O O O O O O O O O O O O O Hf Hf Hf O O O O Mo O O O Ta O O O Mo Ta O O O Mo Mo O O Mo O Mo O O O O O O O O O", "tags": "0001000011000001111000010111010011111001001001101011111011010011100111102112122122111112222121222111112112221121221212221112111222121122212121121111111111111111111111111111111", "positions_angstrom": [[8.595, 2.858, 5.424], [7.49, 2.323, 7.734], [4.572, 2.184, 8.019], [4.49, 6.61, 12.386], [8.938, 7.068, 8.676], [7.246, 3.088, 6.325], [4.482, 1.883, 6.43], [7.182, 4.684, 6.608], [7.426, 3.025, 12.015], [4.834, 0.026, 9.627], [0.291, 10.341, 8.089], [3.583, 8.041, 5.972], [9.866, 8.601, 6.382], [5.073, 6.066, 6.536], [10.054, 2.414, 6.026], [1.238, 5.42, 12.52], [2.222, 7.312, 11.163], [4.69, 1.635, 9.51], [2.569, 0.844, 12.653], [5.875, 2.416, 5.745], [7.478, 7.368, 6.574], [3.532, 6.531, 6.576], [8.811, 2.454, 8.656], [4.651, 7.961, 13.334], [6.568, 6.095, 7.111], [8.731, 3.676, 9.674], [2.472, 9.857, 10.539], [3.432, 2.109, 12.095], [2.935, 6.519, 8.097], [3.518, 5.309, 10.182], [10.207, 0.818, 5.688], [3.209, 9.513, 6.56], [0.287, 1.841, 13.528], [10.048, 8.788, 11.845], [0.866, 9.342, 12.598], [0.17, 0.585, 16.311], [8.987, 1.14, 9.574], [2.65, 5.409, 5.763], [6.499, 6.269, 8.732], [6.065, 2.166, 10.146], [4.184, 0.282, 6.184], [2.167, 3.931, 6.304], [0.935, 5.538, 9.816], [8.343, 9.506, 8.201], [10.048, 2.59, 7.636], [7.677, 6.792, 9.785], [4.999, 2.003, 12.55], [9.527, 10.202, 9.098], [7.856, 5.62, 10.934], [0.786, 3.398, 5.6], [3.746, 6.746, 10.955], [2.358, 9.808, 12.147], [10.002, 9.437, 10.39], [4.405, 7.964, 10.093], [0.945, 6.336, 11.242], [2.064, 4.099, 7.938], [3.716, 9.363, 9.636], [3.65, 9.047, 12.678], [1.741, 9.798, 5.964], [8.354, 4.084, 11.183], [8.673, 8.107, 7.406], [3.147, 9.31, 8.162], [10.128, 7.19, 11.562], [6.159, 8.515, 13.059], [7.2, 9.136, 11.995], [3.262, 2.797, 5.899], [2.335, 5.307, 9.009], [7.299, 8.164, 10.639], [6.89, 0.249, 11.807], [6.39, 1.805, 11.694], [8.697, 9.101, 12.656], [0.245, 10.005, 6.498], [3.984, 2.726, 25.509], [5.346, 9.926, 16.311], [6.156, 6.917, 19.271], [1.542, 2.725, 25.57], [8.432, 0.513, 21.631], [2.692, 4.474, 25.144], [9.192, 7.974, 23.555], [8.076, 2.035, 18.764], [0.103, 6.224, 24.045], [9.233, 9.729, 25.506], [0.291, 5.213, 19.561], [6.313, 9.484, 19.268], [8.365, 0.192, 17.63], [7.324, 1.69, 20.586], [7.855, 9.149, 21.507], [9.232, 2.729, 25.508], [6.791, 2.726, 25.562], [2.691, 0.974, 25.143], [6.472, 0.977, 23.744], [8.487, 7.236, 19.866], [7.938, 4.476, 25.137], [5.955, 4.377, 21.109], [1.542, 9.723, 25.568], [0.105, 2.726, 24.039], [9.194, 0.983, 23.552], [0.969, 0.951, 20.957], [4.131, 0.914, 21.426], [4.125, 7.947, 20.481], [2.349, 6.822, 19.19], [4.127, 2.999, 17.947], [2.691, 7.973, 25.145], [3.082, 0.488, 17.035], [0.517, 6.908, 18.25], [5.353, 6.227, 24.035], [6.468, 4.477, 23.746], [7.938, 7.975, 25.137], [9.526, 3.238, 19.543], [3.426, 9.084, 16.252], [3.944, 0.977, 23.558], [6.647, 3.677, 18.891], [6.792, 6.227, 25.561], [3.985, 9.729, 25.515], [9.639, 8.012, 21.31], [3.943, 7.98, 23.558], [2.625, 8.989, 19.528], [7.941, 0.977, 25.135], [1.22, 0.975, 23.754], [0.107, 9.724, 24.039], [10.376, 6.267, 21.924], [9.764, 4.416, 21.247], [7.884, 4.6, 21.106], [5.354, 2.726, 24.036], [1.439, 0.282, 19.056], [0.413, 4.261, 14.706], [10.457, 2.548, 21.892], [1.218, 4.477, 23.758], [1.544, 6.224, 25.576], [3.987, 6.227, 25.512], [4.031, 8.319, 17.99], [6.792, 9.727, 25.563], [9.254, 5.805, 17.734], [10.316, 9.925, 21.949], [9.189, 4.482, 23.553], [3.94, 4.48, 23.555], [9.233, 6.226, 25.517], [5.79, 6.258, 21.911], [1.22, 7.971, 23.756], [6.049, 8.1, 21.059], [5.353, 9.727, 24.04], [10.304, 9.975, 18.005], [9.567, 0.598, 19.839], [6.469, 7.977, 23.746], [9.715, 3.983, 12.091], [6.882, 5.64, 17.232], [1.235, 0.98, 14.903], [1.33, 2.727, 18.115], [4.386, 5.566, 17.271], [1.045, 5.227, 17.135], [4.195, 6.513, 18.962], [0.51, 8.442, 19.842], [7.189, 8.258, 17.075], [4.045, 0.296, 19.451], [0.713, 3.738, 13.162], [2.977, 1.612, 18.468], [2.259, 2.234, 15.342], [6.267, 1.356, 17.885], [2.128, 9.926, 14.819], [5.546, 4.102, 17.441], [7.801, 6.906, 18.082], [4.212, 7.835, 14.866], [5.184, 2.668, 21.884], [0.044, 3.98, 18.006], [2.528, 3.299, 12.722], [6.513, 10.096, 17.65], [9.246, 3.1, 17.147], [5.993, 3.468, 15.965], [5.344, 9.864, 21.909], [2.451, 10.123, 21.38], [3.457, 2.15, 10.46], [2.596, 2.108, 20.522], [1.561, 8.682, 17.453], [9.537, 8.201, 17.654], [4.443, 4.914, 19.908]]}, "structure_after_r2SCAN": {"cell_angstrom": [10.5, 10.5, 31.0], "elements": "O O O O O Si Si O O O O O O O Si O O Si O O O Si Si Si Si O O Si O O O Si O Si O O O O O O O Si O O O Si O Si O O Si Si O O Si O Si O O Si Si O O O Si O Si O O Si O Si O O O O Hf Hf O Hf Hf O O O O O O O O Hf O O Hf Hf O Hf O Hf Hf O O O Hf O Hf Hf O Hf O Hf O O O O Hf O Hf Hf O Hf O Hf O Hf O O O O O O O O O O O O O O O Hf Hf Hf O O O O Mo O O O Ta O O O Mo Ta O O O Mo Mo O O Mo O Mo O O O O O O O O O", "tags": "0001000011000001111000010111010011111001001001101011111011010011100111102112122122111112222121222111112112221121221212221112111222121122212121121111111111111111111111111111111", "positions_angstrom": [[8.595, 2.858, 5.424], [7.49, 2.323, 7.734], [4.572, 2.184, 8.019], [4.641, 6.563, 12.326], [8.938, 7.068, 8.676], [7.246, 3.088, 6.325], [4.482, 1.883, 6.43], [7.182, 4.684, 6.608], [7.478, 3.025, 12.0], [4.913, -0.007, 9.569], [0.291, 10.341, 8.089], [3.583, 8.041, 5.972], [9.866, 8.601, 6.382], [5.073, 6.066, 6.536], [10.054, 2.414, 6.026], [1.305, 5.37, 12.542], [2.322, 7.276, 11.209], [4.744, 1.606, 9.496], [2.724, 0.786, 12.702], [5.875, 2.416, 5.745], [7.478, 7.368, 6.574], [3.532, 6.531, 6.576], [8.811, 2.454, 8.656], [4.822, 7.891, 13.3], [6.568, 6.095, 7.111], [8.786, 3.671, 9.683], [2.584, 9.823, 10.572], [3.516, 2.091, 12.098], [2.935, 6.519, 8.097], [3.554, 5.282, 10.149], [10.207, 0.818, 5.688], [3.209, 9.513, 6.56], [0.568, 1.822, 13.704], [10.158, 8.808, 11.845], [0.978, 9.348, 12.625], [0.849, 0.577, 16.472], [8.982, 1.136, 9.57], [2.65, 5.409, 5.763], [6.499, 6.269, 8.732], [6.112, 2.156, 10.128], [4.184, 0.282, 6.184], [2.167, 3.931, 6.304], [0.965, 5.547, 9.848], [8.343, 9.506, 8.201], [10.048, 2.59, 7.636], [7.701, 6.776, 9.781], [5.084, 1.998, 12.543], [9.527, 10.202, 9.098], [7.935, 5.617, 10.935], [0.786, 3.398, 5.6], [3.83, 6.706, 10.93], [2.491, 9.752, 12.177], [10.069, 9.452, 10.383], [4.463, 7.928, 10.049], [1.032, 6.315, 11.294], [2.064, 4.099, 7.938], [3.787, 9.337, 9.611], [3.761, 8.952, 12.696], [1.741, 9.798, 5.964], [8.436, 4.077, 11.201], [8.673, 8.107, 7.406], [3.147, 9.31, 8.162], [10.236, 7.209, 11.596], [6.292, 8.505, 13.015], [7.312, 9.147, 11.962], [3.262, 2.797, 5.899], [2.335, 5.307, 9.009], [7.372, 8.163, 10.62], [6.97, 0.248, 11.766], [6.461, 1.801, 11.672], [8.8, 9.135, 12.636], [0.245, 10.005, 6.498], [4.888, 2.752, 25.537], [6.06, 9.826, 16.331], [6.938, 6.8, 19.274], [2.446, 2.751, 25.598], [9.327, 0.631, 21.675], [3.595, 4.501, 25.172], [10.095, 8.0, 23.583], [8.865, 1.989, 18.754], [1.007, 6.25, 24.073], [10.136, 9.756, 25.534], [1.33, 5.042, 19.638], [7.067, 9.433, 19.28], [9.141, 0.094, 17.748], [8.118, 1.652, 20.562], [8.698, 9.315, 21.713], [10.135, 2.755, 25.536], [7.694, 2.753, 25.59], [3.594, 1.0, 25.171], [7.375, 1.003, 23.772], [9.005, 7.507, 20.104], [8.841, 4.502, 25.165], [6.81, 4.42, 21.131], [2.446, 9.749, 25.596], [1.009, 2.752, 24.067], [10.098, 1.009, 23.58], [1.848, 0.967, 20.972], [5.044, 0.926, 21.444], [5.019, 7.941, 20.501], [3.116, 6.842, 19.335], [4.957, 2.983, 17.921], [3.594, 7.999, 25.173], [3.858, 0.492, 17.001], [1.324, 6.81, 18.359], [6.257, 6.253, 24.063], [7.371, 4.503, 23.774], [8.842, 8.002, 25.165], [10.312, 3.216, 19.593], [4.035, 9.055, 16.321], [4.847, 1.003, 23.586], [7.448, 3.686, 18.906], [7.695, 6.253, 25.589], [4.888, 9.755, 25.543], [10.422, 8.082, 21.416], [4.846, 8.007, 23.586], [3.447, 8.966, 19.651], [8.844, 1.003, 25.163], [2.123, 1.002, 23.782], [1.01, 9.75, 24.067], [11.189, 6.307, 21.921], [10.628, 4.425, 21.281], [8.745, 4.621, 21.14], [6.257, 2.752, 24.064], [2.285, 0.231, 19.08], [0.54, 4.264, 14.751], [11.302, 2.542, 21.912], [2.121, 4.503, 23.786], [2.448, 6.25, 25.604], [4.89, 6.253, 25.54], [4.727, 8.292, 18.028], [7.696, 9.753, 25.591], [9.965, 5.739, 18.333], [11.208, 9.962, 21.981], [10.092, 4.508, 23.581], [4.844, 4.506, 23.583], [10.136, 6.252, 25.545], [6.673, 6.294, 21.924], [2.123, 7.997, 23.784], [7.015, 8.133, 21.048], [6.256, 9.753, 24.068], [11.053, 9.875, 18.143], [10.428, 0.618, 19.869], [7.373, 8.004, 23.774], [9.771, 3.901, 12.142], [7.761, 5.696, 17.194], [1.735, 0.94, 14.954], [2.158, 2.688, 18.111], [5.229, 5.605, 17.349], [1.631, 5.231, 17.101], [4.968, 6.494, 19.082], [1.25, 8.454, 19.886], [7.983, 8.277, 17.093], [4.898, 0.3, 19.448], [0.785, 3.681, 13.217], [3.818, 1.579, 18.468], [2.789, 2.196, 15.302], [7.096, 1.322, 17.816], [2.628, 9.893, 14.892], [6.355, 4.13, 17.466], [8.561, 6.926, 18.176], [4.541, 7.755, 14.865], [6.079, 2.695, 21.907], [0.846, 3.898, 18.082], [2.609, 3.275, 12.697], [7.245, 10.028, 17.643], [10.017, 3.076, 17.208], [6.836, 3.538, 15.98], [6.201, 9.87, 21.92], [3.333, 10.138, 21.419], [3.514, 2.081, 10.465], [3.464, 2.101, 20.523], [2.259, 8.616, 17.473], [10.278, 8.054, 17.778], [5.202, 4.883, 19.983]]}, "run_times": ["melt and quench of 2 cells with the learned potential PET-MAD, 64 runs (175 atoms): 2,414 to 6,155 s each on 4 vCPUs (AMD EPYC, Intel Xeon).", "r²SCAN relaxation, 128 runs (175 atoms): 132 to 1,248 s each on 16 vCPUs (AMD EPYC, Intel Xeon).", "HSE06 single point, 4 runs (175 atoms): 655 to 1,782 s each on 16 vCPUs (AMD EPYC, Intel Xeon)."]}